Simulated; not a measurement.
{"formula": "Nb4CoGe", "space_group": "P4/mcc", "property": "orbital make-up of the electronic states", "method": {"name": "r²SCAN, with Löwdin's projections of the states", "program": "our DFT code", "known_error": "In our tests on 61 crystals, our DFT code and VASP agreed within 0.05 eV on a centre and 1 point on a share nine times in ten, but another choice of orbitals often changes a share by 10 to 60% of itself, and typically moves a centre by 0.1 eV, or by 0.3 for an early metal's d and 0.7 for a metal's p."}, "notes": ["Our DFT code projects the states on free atoms' orbitals, made orthogonal by Löwdin's method, and our own script averages over energy, so counts and shares are approximate.", "A shell's centre is the mean energy of the middle 80% of its filled states, over all its element's atoms, and its marks are the means around their 10% and 90% points. Its count includes its share of the bonds, so a formally empty shell has one too.", "Energies are from the Fermi level, and states are counted down to −12 eV, or −17 for Nb 4d, Ge 4s and Ge 4p. A shell may have gaps between its marks, so its centre is a mean and needn't be a level. Weight in a distant band can pull a mark far out, and the centre too.", "Densities of states are of both spins, and are converged to about 5%, except beside narrow peaks and in dips. Those at the Fermi level are averaged over about 0.1 eV, so beside a steep edge they take in its tail.", "The rest of the states lies in shells that aren't named, such as most elements' outer s, or in no orbital, as between the atoms. Most metals' empty p shells aren't projected on, so their neighbours' counts and shares take in part of that weight.", "The remaining notes are on the crystal's structure and ground state.", "r²SCAN puts the magnetic metals Cr, Fe and Co too low in energy beside many of their compounds, so one that has been made can seem unstable, most of all where that element is among its competing phases."], "values": {"filled_shells": {"Nb 4d": {"electrons_per_atom": 4.2, "centre_eV": -2.08, "lower_mark_eV": -4.2, "upper_mark_eV": -0.5}, "Co 3d": {"electrons_per_atom": 7.8, "centre_eV": -2.22, "lower_mark_eV": -3.5, "upper_mark_eV": -0.7}, "Ge 4s": {"electrons_per_atom": 1.2, "centre_eV": -9.52, "lower_mark_eV": -11.7, "upper_mark_eV": -4.0}, "Ge 4p": {"electrons_per_atom": 2.9, "centre_eV": -3.74, "lower_mark_eV": -7.5, "upper_mark_eV": -1.3}}, "states_at_the_fermi_level_per_eV_per_atom": 0.81, "mean_states_per_eV_per_atom_in_ranges_from_the_fermi_level": {"−1.5 to 0 eV": 1.06, "−0.3 to 0 eV": 0.88, "0 to 0.3 eV": 0.69, "0 to 1.5 eV": 0.74}, "shares_at_the_fermi_level_percent": {"Nb 4d": 74, "Co 3d": 13, "Ge 4p": 2, "the rest": 11}, "states_at_the_fermi_level_per_eV_per_atom_of_its_element": {"Nb 4d": 0.9, "Co 3d": 0.64, "Ge 4s": 0.019, "Ge 4p": 0.12}}, "structure": {"cell": {"a": 6.22, "c": 5.061}, "sites": [["Nb", "8m", 0.1465, 0.3302, 0], ["Co", "2a", 0, 0, 0.25], ["Ge", "2c", 0.5, 0.5, 0.25]], "relaxed_in": "r²SCAN", "starting_structure": "a calculated one, made by putting other elements into a structure from the Materials Project or the Crystallography Open Database and relaxing it with the learned potential PET-OMat"}, "ground_state": {"method": "r²SCAN", "program": "our DFT code", "energy_above_hull_meV_per_atom": 34, "magnetic_order": "none"}, "notes_on_the_results": {"notes": ["Within 1.5 eV of the Fermi level the density of states, per eV and atom and averaged over about 0.1 eV, is highest (1.39) at −1.10 eV. Within 1.5 eV of the Fermi level it is lowest (0.52) at +1.00 eV."]}, "run_times": {"this_property": ["Our DFT code, r²SCAN single point with density of states (12 atoms, 252 k-points, 1,573-point k-mesh for the density of states): 21 s on 16 vCPUs (AMD EPYC)."]}}